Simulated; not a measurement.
{"formula": "Ag3CuSb3Se8", "space_group": "R-3m", "property": "Bader charges", "method": {"name": "r²SCAN, with Bader's analysis of the density", "program": "our DFT code", "known_error": "In our tests on over 100 crystals, our DFT code's and VASP's mean charges of an element differed by 0.01 e in the median, and by about 0.3 e at most, in perchlorates, where our DFT code's match a calculation with all the electrons."}, "notes": ["A Bader charge is not an oxidation state: in a salt it's usually smaller, and in an alloy it also counts how the atoms share the space.", "Our own script averages the atoms' charges, and gives any maximum of the density on a bond between two like atoms of a non-metal or metalloid to those atoms.", "Electrons between the atoms, as in an electride, count as an atom's unless the density has a maximum there.", "The values leave out spin–orbit coupling.", "The remaining notes are on the crystal's structure and ground state.", "r²SCAN can give a metal moments that are too large, or that the real one lacks, and can choose the wrong order."], "values": {"mean_charges_e": {"Ag": 0.4, "Cu": 0.63, "Sb": 1.01, "Se": -0.61}, "mean_basin_volumes_Å3": {"Ag": 19.0, "Cu": 12.3, "Sb": 21.5, "Se": 27.5}}, "structure": {"cell": {"a": 7.9, "c": 19.666}, "sites": [["Ag", "9d", 0.5, 0, 0.5], ["Cu", "3a", 0, 0, 0], ["Sb", "9e", 0.5, 0, 0], ["Se", "6c", 0, 0, 0.2481], ["Se", "18h", 0.1542, 0.8458, 0.079]], "relaxed_in": "r²SCAN", "starting_structure": "a calculated one from the Alexandria database"}, "ground_state": {"method": "r²SCAN", "program": "our DFT code", "energy_above_hull_meV_per_atom": 66, "magnetic_order": "ferromagnetic"}, "run_times": {"this_property": ["Our DFT code, r²SCAN single point with Bader charges (15 atoms, 8×8×8 k-mesh, spin-polarised): 56 s on 16 vCPUs (AMD EPYC)."]}}